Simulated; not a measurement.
{"formula": "BaY2MgO5", "space_group": "Immm", "property": "band gap", "method": {"name": "HSE06, without phonons or spin–orbit coupling, but for the values that name the coupling", "program": "dft"}, "notes": ["Coordinates of k are in the reciprocal axes of the conventional cell."], "structure": {"cell": {"a": 3.769, "b": 5.78, "c": 11.361}, "sites": [["Ba", "2a", 0, 0, 0], ["Y", "4j", 0.5, 0, 0.2953], ["Mg", "2c", 0.5, 0.5, 0], ["O", "2d", 0.5, 0, 0.5], ["O", "8l", 0, 0.2398, 0.3514]], "relaxed_in": "r²SCAN", "starting_structure": "a calculated one, made by putting other elements into a structure from the Materials Project or the Crystallography Open Database and relaxing it with the learned potential PET-OMat"}, "values": {"band_gap_eV": 4.48, "gap_type": "direct", "valence_top_at": "zone-boundary point k = (0, 0, 1)", "conduction_bottom_at": "zone-boundary point k = (0, 0, 1)", "least_direct_gap_eV": 4.48, "band_gap_with_spin_orbit_eV": 4.48}, "ground_state": {"method": "r²SCAN", "program": "dft", "energy_above_hull_meV_per_atom": 21, "band_gap_eV": 3.48, "magnetic_order": "none"}, "notes_on_the_results": {"notes": ["Spin–orbit coupling doesn't change the gap in r²SCAN on this structure, and so is taken not to change HSE06's."], "on_the_method": {"known_error": "In our tests on crystals other than halides to which it gave 4 to 6 eV, HSE06 missed 14 measured band gaps by 0.4 eV on average, nearly always too narrow, and 28 edges of absorption by as much, either way."}}, "run_times": {"this_property": ["HSE06 single point with band energies (9 atoms, 48 k-points, bands at 3 k-points): 11 s on 16 vCPUs (AMD EPYC).", "r²SCAN+SOC single point with band energies (9 atoms, 64 k-points, with a search for the band edges over many further k-points): 11 s on 16 vCPUs (AMD EPYC).", "Together these used 5.9 vCPU-minutes.", "Of these, the runs added for a study of the band edges with spin–orbit coupling (methods run: r²SCAN+SOC) used 2.9 vCPU-minutes.", "A calculation may also rest on runs that weren't added for it."]}}